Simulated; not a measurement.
{"formula": "Cs3PtP2", "space_group": "C2/c", "property": "relaxed structure and formation energy", "method": {"name": "r²SCAN+rVV10", "program": "our DFT code"}, "notes": ["The values with spin–orbit coupling rest on a further run, with no atom moved. All the others leave it out. In our tests on six compounds, our DFT code and VASP differed by 0.01 eV per atom on average in the coupling's effect on the formation energy.", "The hull is built from a list of measured and predicted phases of these elements, in the same method. Most of those were relaxed by a learned potential and then loosely by DFT, which in a few left the potential's cell as it was.", "In our tests the cohesive energies of 22 transition metals missed by 0.4 eV per atom on average, and a compound carries its elements' errors in proportion.", "A label such as Cs1 counts that element's sites, in the structure's order.", "The formation energy is relative to bcc Cs, fcc Pt and black P (measured enthalpies usually start from red P or else from white P, which lies higher).", "Our list of phases has no other structure of this formula, so none was compared."], "caution": "Some of these results are doubtful; see the notes after them.", "structure": {"cell": {"a": 10.381, "b": 10.4, "c": 7.555, "beta": 95.06}, "sites": [["Cs", "4e", 0, 0.1077, 0.25], ["Cs", "8f", 0.1651, 0.4346, 0.4705], ["Pt", "4e", 0, 0.7666, 0.25], ["P", "8f", 0.2107, 0.2374, 0.8625]], "relaxed_in": "r²SCAN+rVV10", "before_relaxation": {"source": "a calculated one from the Alexandria database", "space_group": "C2/c", "cell": {"a": 10.572, "b": 10.614, "c": 7.668, "beta": 95.32}, "sites": [["Cs", "4e", 0, 0.1096, 0.25], ["Cs", "8f", 0.1683, 0.436, 0.4705], ["Pt", "4e", 0, 0.764, 0.25], ["P", "8f", 0.2098, 0.2389, 0.8626]]}}, "values": {"formation_energy_eV_per_atom": -0.563, "energy_above_hull_meV_per_atom": 40, "cohesive_energy_eV_per_atom": 3.15, "band_gap_eV": 0.0, "states_at_fermi_level_per_eV_per_atom": 0.13, "unenhanced_sommerfeld_coefficient_mJ_per_K2_per_mol_of_atoms": 0.3, "density_g_per_cm3": 5.36, "volume_Å3_per_atom": 33.85, "magnetic_order": "none", "formation_energy_with_spin_orbit_eV_per_atom": -0.549, "band_gap_with_spin_orbit_eV": 0.0, "states_at_fermi_level_with_spin_orbit_per_eV_per_atom": 0.13, "dimensions_of_bonding": 3, "is_polar": false, "nearest_neighbours_Å": {"P–P": 2.18, "Pt–P": 2.28, "Cs–P": 3.43, "Cs–Pt": 3.52}, "neighbours": {"Cs1": "3 Pt (1 at 3.55 and 2 at 4.00 Å), 2 P at 3.58 Å and 8 Cs at 3.93 to 4.39 Å [2 more P at 4.04 Å]", "Cs2": "4 P at 3.43 to 3.60 Å, 3 Pt (1 at 3.52, 1 at 4.14 and 1 at 4.35 Å) and 7 Cs at 3.75 to 4.37 Å", "Pt": "2 P at 2.28 Å (178° apart) and 5 Cs (2 at 3.52, 1 at 3.55 and 2 at 4.00 Å)", "P": "1 P at 2.18 Å, 1 Pt at 2.28 Å (P–P–Pt 129°) and 5 Cs at 3.43 to 3.60 Å"}, "lowest_mixture_of_other_formulas": [{"formula": "Cs2PtP", "space_group": "Amm2", "share_of_atoms": 0.533, "formation_energy_eV_per_atom": -0.594, "structure_is_from": "Alexandria"}, {"formula": "Cs5P4", "space_group": "C2/m", "share_of_atoms": 0.3, "formation_energy_eV_per_atom": -0.573, "structure_is_from": "Alexandria"}, {"formula": "Cs2PtP2", "space_group": "Cmcm", "share_of_atoms": 0.167, "formation_energy_eV_per_atom": -0.683, "structure_is_by_analogy": true}], "energy_above_that_mixture_meV_per_atom": 40}, "notes_on_the_results": {"notes": ["DFT reaches this structure both by itself and after a learned potential has taken the relaxation's first steps. No distortion of lower symmetry was looked for, except any that an order of spins or orbitals brings, so the crystal may be unstable against one.", "The states at the Fermi level are averaged over about 0.1 eV. Its bands overlap so little that this average may be what gives it most of them, so they and the Sommerfeld coefficient are only rough.", "In a separate calculation of its elastic constants at 0 K, a strain lowered the structure's energy, so it came out mechanically unstable. These values are for it undistorted.", "No lower state came from starting with parallel or opposed spins.", "It has no gap, as the valence and conduction bands overlap, by at least 0.13 eV.", "With spin–orbit coupling it has no gap, as the valence and conduction bands overlap by at least 0.11 eV. Without it there is none, as they overlap by at least 0.13 eV. The two overlaps come from different k-points, so a change in them needn't all be the coupling's.", "Its bands, in r²SCAN+rVV10, touch or overlap only slightly, and that functional can close a real gap."], "on_the_method": {"known_error": "On compounds with a large volume per atom in our tests, it missed measured formation enthalpies by 0.06 eV per atom and volumes by 1.7% on average. Its competing phases and elements may have used any of our builds. Put on one zero, their energies agreed within 0.13 meV per atom in nine of ten, but about one magnetic run in fifty ended in another state."}}, "run_times": {"relaxation_and_ground_state": ["The learned potential PET-MAD, first guess at the structure, which DFT may not use (12 atoms): 18 s on 4 vCPUs (AMD EPYC).", "Our DFT code, r²SCAN+rVV10 single point, 2 runs (12 atoms, 24 k-points, spin-polarised): 11 to 12 s each on 4 vCPUs (AMD EPYC).", "Our DFT code, r²SCAN+rVV10 single point, 10 runs: from 4 s (12 atoms, 96 k-points, light settings) to 34 s (24 atoms, 48 k-points, spin-polarised, light settings) on 16 vCPUs (Intel Xeon), summing to 2.6 min.", "Our DFT code, r²SCAN+rVV10 relaxation, 2 runs (12 atoms): 13 s (36 k-points, 6 steps) and 17 s (96 k-points, 7 steps) on 16 vCPUs (Intel Xeon).", "Our DFT code, r²SCAN+rVV10 single point with band energies, 3 runs (12 atoms, 128 k-points): from 5 s (bands at 10 k-points) to 17 s (bands at 174 k-points) on 16 vCPUs, summing to 31 s.", "Our DFT code, r²SCAN+rVV10 single point with density of states (12 atoms, 45 k-points, 360-point k-mesh for the density of states): 20 s on 16 vCPUs (Intel Xeon).", "Our DFT code, r²SCAN+rVV10+SOC single point with density of states (12 atoms, 45 k-points, 360-point k-mesh for the density of states): 3.7 min on 16 vCPUs (Intel Xeon).", "Our DFT code, r²SCAN+rVV10+SOC single point with band energies (12 atoms, 45 k-points, bands at 11 k-points): 20 s on 16 vCPUs (Intel Xeon).", "Together these used 2.2 vCPU-hours."]}}